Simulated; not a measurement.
{"formula": "Cs2MgTiTe4", "space_group": "Fddd", "property": "orbital make-up of the electronic states", "method": {"name": "r²SCAN+rVV10, with Löwdin's projections of the states", "program": "our DFT code", "known_error": "In our tests on 61 crystals, our DFT code and VASP agreed within 0.05 eV on a centre and 1 point on a share nine times in ten, but another choice of orbitals often changes a share by 10 to 60% of itself, and typically moves a centre by 0.1 eV, or by 0.3 for an early metal's d and 0.7 for a metal's p."}, "notes": ["Our DFT code projects the states on free atoms' orbitals, made orthogonal by Löwdin's method, and our own script averages over energy, so counts and shares are approximate.", "A shell's centre is the mean energy of the middle 80% of its filled states, over all its element's atoms, and its marks are the means around their 10% and 90% points. Its count includes its share of the bonds, so a formally empty shell has one too.", "Energies are from the valence-band top, and states are counted down to −17 eV. A shell may have gaps between its marks, so its centre is a mean and needn't be a level. Weight in a distant band can pull a mark far out, and the centre too.", "The shares of the highest filled and the lowest empty state are means over any states that are degenerate with them. Those within 0.3 eV can differ, since a flatter band nearby can outweigh that state.", "The rest of the states lies in shells that aren't named, such as most elements' outer s, or in no orbital, as between the atoms. Most metals' empty p shells aren't projected on, so their neighbours' counts and shares take in part of that weight.", "The empty d shell of Cs isn't projected on, so the other atoms' shares take in part of that weight.", "These states are calculated without spin–orbit coupling, which would split Cs 5p and Te 5p.", "The remaining notes are on the crystal's structure and ground state.", "The gap in r²SCAN+rVV10 is typically 20 to 30% too narrow, by our tests."], "structure": {"origin_choice": 2, "cell": {"a": 6.569, "b": 14.897, "c": 26.954}, "sites": [["Cs", "16g", 0.125, 0.125, 0.3037], ["Mg", "8a", 0.125, 0.125, 0.125], ["Ti", "8b", 0.125, 0.125, 0.625], ["Te", "32h", 0.1066, 0.2739, 0.8192]], "relaxed_in": "r²SCAN+rVV10", "starting_structure": "a calculated one from the Alexandria database"}, "values": {"filled_shells": {"Cs 5p": {"electrons_per_atom": 6.0, "centre_eV": -8.48, "lower_mark_eV": -8.6, "upper_mark_eV": -8.4}, "Ti 3d": {"electrons_per_atom": 2.8, "centre_eV": -1.64, "lower_mark_eV": -4.1, "upper_mark_eV": -1.0}, "Te 5s": {"electrons_per_atom": 1.8, "centre_eV": -10.22, "lower_mark_eV": -10.6, "upper_mark_eV": -9.0}, "Te 5p": {"electrons_per_atom": 4.9, "centre_eV": -1.63, "lower_mark_eV": -2.9, "upper_mark_eV": -0.5}}, "shares_within_0.3_eV_of_the_valence_band_top_percent": {"Te 5p": 94, "Ti 3d": 3, "the rest": 3}, "shares_within_0.3_eV_of_the_conduction_band_bottom_percent": {"Ti 3d": 80, "Te 5p": 13, "the rest": 7}, "shares_of_the_highest_filled_state_percent": {"Te 5p": 97, "Ti 3d": 1, "the rest": 2}, "shares_of_the_lowest_empty_state_percent": {"Ti 3d": 84, "Te 5p": 8, "the rest": 7}}, "ground_state": {"method": "r²SCAN+rVV10", "program": "our DFT code", "energy_above_hull_meV_per_atom": 20, "magnetic_order": "none"}, "notes_on_the_results": {"notes": ["The highest energy at which Cs 5p holds most of the states is −8.30 eV, and the next band begins 4.65 eV above that."]}, "run_times": {"this_property": ["Our DFT code, r²SCAN+rVV10 single point with density of states (16 atoms, 5×5×5 k-mesh, 10×10×10 k-mesh for the density of states): 1.9 min on 16 vCPUs (Intel Xeon)."]}}